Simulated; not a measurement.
{"formula": "AgMgGe2O6", "space_group": "C2/c", "property": "band gap and magnetic moments under pressure", "method": {"name": "r²SCAN, from cells of slightly less and more volume with the shape and atoms relaxed, at 0 K", "program": "dft", "known_error": "In our tests of r²SCAN on nine mostly stiff crystals without moments, the gap's dE/d ln V was on average 1.0 eV from the measured one and its dE/dP 7 meV per GPa, though a soft crystal's error per GPa can be many times that, and those tests say nothing of a magnet's slopes."}, "notes": ["The remaining notes are on the crystal's structure and ground state.", "r²SCAN can choose the wrong magnetic order, or give one to a crystal that really has none."], "caution": "Some of these results are doubtful; see the notes after them.", "values": {"gap_slope_with_pressure_meV_per_GPa": -12.5, "gap_slope_with_log_volume_eV": 1.1, "least_direct_gap_slope_with_log_volume_eV": 1.53, "log_moment_slope_with_log_volume": 0.16, "hydrostatic_bulk_modulus_GPa": 88.0}, "structure": {"cell": {"a": 9.822, "b": 9.718, "c": 5.148, "beta": 101.56}, "sites": [["Ag", "4e", 0, 0.0961, 0.25], ["Mg", "4e", 0, 0.7248, 0.25], ["Ge", "8f", 0.1983, 0.4093, 0.2954], ["O", "8f", 0.1141, 0.279, 0.1097], ["O", "8f", 0.1203, 0.1099, 0.6416], ["O", "8f", 0.1485, 0.4336, 0.6102]], "relaxed_in": "r²SCAN", "starting_structure": "a calculated one from the Alexandria database"}, "ground_state": {"method": "r²SCAN", "program": "dft", "energy_above_hull_meV_per_atom": 85, "band_gap_eV": 0.66, "magnetic_order": "antiferromagnetic"}, "notes_on_the_results": {"notes": ["With 2% less and more volume (steps of 0.02 in ln V), and the shape and atoms relaxed, in the same magnetic order, the pressure changes by +1.98 and −1.54 GPa, which is a bulk modulus of 88.0 GPa. Each 1% of volume changes a by 0.43%, b by 0.42% and c by 0.26%, and the angles too.", "The r²SCAN gap changes by −25 meV when squeezed and by +19 meV when stretched, so dE/d ln V is 1.10 eV and dE/dP is −12.5 meV per GPa.", "The least direct gap changes by −32 meV when squeezed and by +29 meV when stretched, so its dE/d ln V is 1.53 eV and its dE/dP is −17.4 meV per GPa.", "The integral of the spin density's size, which is 0.10 μB per atom, changes by −0.31% when squeezed and by +0.32% when stretched, so d ln m/d ln V is 0.16.", "In this method a strain lowers the structure's energy, so it is mechanically unstable, and these results are for it with its symmetry kept.", "The remaining notes are on the crystal's structure and ground state.", "Without a U, the gap in r²SCAN of a compound with moments on an open d shell can be several times too narrow."]}, "run_times": {"this_property": ["r²SCAN relaxation in a fixed cell, 9 runs (40 atoms, 84 k-points, spin-polarised): from 49 s (2 steps) to 82 s (6 steps) on 16 vCPUs, summing to 9.9 min.", "r²SCAN single point with band energies, 3 runs (40 atoms, 84 k-points, bands at 76 k-points, spin-polarised): 64 to 76 s each on 16 vCPUs (AMD EPYC), summing to 3.4 min.", "Together these used 3.6 vCPU-hours."]}}